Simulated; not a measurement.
{"formula": "BaP2O6", "space_group": "P2_12_12_1", "property": "vacancy", "of": {"defect": "O vacancy", "site": ["O", "4a", 0.1319, 0.6391, 0.1155], "charge": 0}, "method": {"name": "r²SCAN supercell, relaxed in a fixed cell", "program": "dft", "known_error": "In 25 pure metals the vacancy's energy was 0.3 eV from the measured one on average and up to 1.1 eV off, and O's in twelve oxides 0.8 eV and up to 1.9; no alloy or metallic compound was checked, and of magnetic compounds only two oxides, whose O vacancies were 0.3 and 0.9 eV too high."}, "notes": ["It is in a supercell of 108 atoms that repeats every 9.5 Å.", "In the compound the chemical potential of O is at most its element's, and wherever it is lower, the vacancy costs less by as much.", "Only the neutral defect was calculated, though in a crystal with a gap a charged one may cost less.", "An element's sites are numbered in the order in which the structure lists them.", "The remaining notes are on the crystal's structure and ground state.", "The gap in r²SCAN is typically 20 to 30% too narrow, by our tests."], "values": {"formation_energy_with_its_atom_put_in_its_element_eV": 4.03, "the_same_with_no_atom_moved_eV": 5.49, "element_as": "O₂ molecules", "change_of_net_moment_muB": 0.0}, "structure": {"cell": {"a": 4.511, "b": 8.35, "c": 13.434}, "sites": [["Ba", "4a", 0.0107, 0.0554, 0.124], ["P", "4a", 0.0368, 0.3234, 0.6536], ["P", "4a", 0.0412, 0.9711, 0.3952], ["O", "4a", -0.0003, 0.868, 0.7402], ["O", "4a", 0.0249, 0.882, 0.2994], ["O", "4a", 0.0309, 0.66, 0.8829], ["O", "4a", 0.0384, 0.3814, 0.0127], ["O", "4a", 0.1319, 0.6391, 0.1155], ["O", "4a", 0.1342, 0.9558, 0.9154]], "relaxed_in": "r²SCAN", "starting_structure": "a measured one from the Crystallography Open Database"}, "ground_state": {"method": "r²SCAN", "program": "dft", "energy_above_hull_meV_per_atom": 0, "magnetic_order": "none"}, "notes_on_the_results": {"notes": ["Of the sites that DFT relaxed, the cheapest is O5.", "Relaxing moves the nearest atoms: 2 P by 0.11 to 0.42 Å inwards. The distances that shorten by 0.4 Å or more, to under 3.6 Å, are 1 P–P from 2.92 to 2.24 Å, 1 O–P from 3.48 to 3.06 Å, 2 O–P from 4.02 to 3.15 Å, 1 O–P from 3.65 to 3.14 Å, 1 O–O from 3.39 to 2.97 Å, 1 O–O from 4.76 to 3.41 Å and 1 more, which may include new bonds. One further O atom moves by 0.9 Å.", "The crystal's gap in r²SCAN is 6.24 eV, and the vacancy leaves no level deep in it, and no free electrons or holes. Its filled levels lie up to about 0.1 eV above the valence band, so any electrons that it frees lie there or lower.", "A learned potential (PET-OMat) gave DFT its first guesses, and found no other low minimum by pushing the atoms around this vacancy. From the undistorted crystal, DFT reached the same energy. Also relaxed: O3, 0.08 eV higher (its largest move is O's 0.29 Å and its highest filled level lies about 1.0 eV above the valence band); O1, 0.13 eV higher (its largest move is P's 0.15 Å and its highest filled level lies about 1.0 eV above the valence band); O2, 0.16 eV higher (its largest move is P's 0.24 Å and its highest filled level lies about 1.0 eV above the valence band); O6 from its first guess, 0.17 eV higher; O6 from a pushed guess, 0.20 eV higher; O4, 0.23 eV higher."]}, "run_times": {"this_property": ["The learned potential PET-OMat, relaxations of a supercell with a vacancy (107 atoms, 6 defect positions): 6.1 min on 16 vCPUs (AMD EPYC).", "r²SCAN relaxation in a fixed cell, 10 runs (6 k-points): from 49 s (107 atoms, 7 steps) to 74 s (107 atoms, 14 steps) on 16 vCPUs, summing to 9.8 min.", "r²SCAN single point, 27 runs (107 atoms): from 24 s (6 k-points) to 67 s (6 k-points, spin-polarised) on 16 vCPUs, summing to 20 min.", "r²SCAN single point, 2 runs (36 atoms): 34 s (18 k-points) and 63 s (36 k-points) on 4 vCPUs (AMD EPYC).", "Together these used 9.6 vCPU-hours.", "Its runs, timed or not, include those on the perfect crystal, but not any shared ones behind its element's energy."]}}